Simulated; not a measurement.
{"formula": "Ti5NiSn2", "space_group": "Pm", "property": "plasma frequency and Fermi velocity", "method": {"name": "r²SCAN", "program": "The DFT code and BoltzTraP2 26.3.1", "known_error": "In our tests on 28 metals, its plasma frequencies missed the measured ones by 13% in the median and were mostly too high, most of all in the magnets Fe and FeSn, at 1.7 and 2.6 times the measured."}, "notes": ["BoltzTraP2 interpolated the bands from 549 irreducible k-points. The sums over the Fermi surface are at 300 K, without spin–orbit coupling. The plasma frequency is Drude's, unscreened. All electrons are taken to have one mean free path λ, which isn't calculated. Correlations that make electrons heavier are left out.", "These are the figures of the magnetic order that is given, and can change much with that order.", "The remaining notes are on the crystal's structure and ground state.", "r²SCAN can give a metal moments that are too large, or that the real one lacks, and can choose the wrong order."], "caution": "The crystal's structure or ground state is in some doubt; see the notes after the results.", "structure": {"cell": {"a": 5.672, "b": 4.618, "c": 5.86, "beta": 116.26}, "sites": [["Ti", "1a", 0, 0, 0], ["Ti", "1a", 0.0374, 0, 0.4831], ["Ti", "1a", 0.5182, 0, 0.5109], ["Ti", "1b", 0.2994, 0.5, 0.2313], ["Ti", "1b", 0.3665, 0.5, 0.7166], ["Ni", "1b", 0.8265, 0.5, 0.2117], ["Sn", "1a", 0.5146, 0, 0.0272], ["Sn", "1b", 0.8485, 0.5, 0.6801]], "relaxed_in": "r²SCAN", "starting_structure": "a calculated one from the Open Quantum Materials Database"}, "values": {"plasma_frequency_eV": 1.19, "rms_fermi_velocity_1e5_m_per_s": 1.43, "resistivity_times_mean_free_path_1e-16_ohm_m2": 51.8, "lowest_plasma_frequency_eV": 0.51, "highest_plasma_frequency_eV": 1.68, "resistivity_times_mean_free_path_along_best_axis_1e-16_ohm_m2": 26.5, "resistivity_times_mean_free_path_along_worst_axis_1e-16_ohm_m2": 224}, "ground_state": {"method": "r²SCAN", "program": "dft", "energy_above_hull_meV_per_atom": 96, "magnetic_order": "antiferromagnetic"}, "notes_on_the_results": {"notes": ["The plasma frequency is 1.68 eV along b, 1.09 at 4° from [101] and 0.51 at 2° from [10−1], with a root mean square of 1.19. On their own k-mesh, these sums have 0.46 states per eV and atom at the Fermi level.", "The resistivity times λ is 26.5 × 10⁻¹⁶ Ω m² along b, 63.5 at 4° from [101] and 224 at 2° from [10−1], with a harmonic mean of 51.8.", "The remaining notes are on the crystal's structure and ground state.", "The crystal's relaxation began in space group Amm2 with 8 atoms in the primitive cell, and didn't keep that symmetry.", "Against the structure on which the magnetic orders were first compared, the lowest one's relaxation strains the crystal by up to 4.4% and shifts atoms by up to 0.29 Å."]}, "run_times": {"this_property": ["r²SCAN single point with band energies, 5 runs (16 atoms, 384 k-points, spin-polarised): from 70 s (bands at 205 k-points) to 4.7 min (bands at 320 k-points) on 16 vCPUs, summing to 15 min.", "BoltzTraP2, band interpolation and Boltzmann transport, 3 runs (16 atoms, 18 bands): from 5 s (86 irreducible k-points) to 6 s (549 irreducible k-points) on 4 vCPUs (AMD EPYC), summing to 16 s.", "Together these used 4.0 vCPU-hours."]}}